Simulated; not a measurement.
{"formula": "Ti2PtAuAl2", "space_group": "P-6m2", "property": "orbital make-up of the electronic states", "method": {"name": "r²SCAN, with Löwdin's projections of the states", "program": "our DFT code", "known_error": "In our tests on 61 crystals, our DFT code and VASP agreed within 0.05 eV on a centre and 1 point on a share nine times in ten, but another choice of orbitals often changes a share by 10 to 60% of itself, and typically moves a centre by 0.1 eV, or by 0.3 for an early metal's d and 0.7 for a metal's p."}, "notes": ["Our DFT code projects the states on free atoms' orbitals, made orthogonal by Löwdin's method, and our own script averages over energy, so counts and shares are approximate.", "A shell's centre is the mean energy of the middle 80% of its filled states, over all its element's atoms, and its marks are the means around their 10% and 90% points. Its count includes its share of the bonds, so a formally empty shell has one too.", "Energies are from the Fermi level, and states are counted down to −12 eV, or −17 for Ti 3d and Al 3p. A shell may have gaps between its marks, so its centre is a mean and needn't be a level. Weight in a distant band can pull a mark far out, and the centre too.", "Densities of states are of both spins, and are converged to about 5%, except beside narrow peaks and in dips. Those at the Fermi level are averaged over about 0.1 eV, so beside a steep edge they take in its tail.", "The rest of the states lies in shells that aren't named, such as most elements' outer s, or in no orbital, as between the atoms. Most metals' empty p shells aren't projected on, so their neighbours' counts and shares take in part of that weight.", "These states are calculated without spin–orbit coupling, which would split Au 5d and Pt 5d.", "The remaining notes are on the crystal's structure and ground state.", "r²SCAN can give a metal moments that are too large, or that the real one lacks, and can choose the wrong order."], "values": {"filled_shells": {"Ti 3d": {"electrons_per_atom": 2.9, "centre_eV": -1.92, "lower_mark_eV": -5.6, "upper_mark_eV": -0.3}, "Pt 5d": {"electrons_per_atom": 9.0, "centre_eV": -4.2, "lower_mark_eV": -5.6, "upper_mark_eV": -2.5}, "Au 5d": {"electrons_per_atom": 9.5, "centre_eV": -5.92, "lower_mark_eV": -6.9, "upper_mark_eV": -4.2}, "Al 3p": {"electrons_per_atom": 2.6, "centre_eV": -3.53, "lower_mark_eV": -7.2, "upper_mark_eV": -0.8}}, "states_at_the_fermi_level_per_eV_per_atom": 0.43, "mean_states_per_eV_per_atom_in_ranges_from_the_fermi_level": {"−1.5 to 0 eV": 0.6, "−0.3 to 0 eV": 0.48, "0 to 0.3 eV": 0.49, "0 to 1.5 eV": 0.89}, "shares_at_the_fermi_level_percent": {"Ti 3d": 65, "Al 3p": 16, "Pt 5d": 8, "Au 5d": 4, "the rest": 8}, "states_at_the_fermi_level_per_eV_per_atom_of_its_element": {"Ti 3d": 0.83, "Pt 5d": 0.2, "Au 5d": 0.093, "Al 3p": 0.21}}, "structure": {"cell": {"a": 4.394, "c": 5.697}, "sites": [["Ti", "2g", 0, 0, 0.2403], ["Pt", "1c", "1/3", "2/3", 0], ["Au", "1f", "2/3", "1/3", 0.5], ["Al", "1d", "1/3", "2/3", 0.5], ["Al", "1e", "2/3", "1/3", 0]], "relaxed_in": "r²SCAN", "starting_structure": "a calculated one from the Open Quantum Materials Database"}, "ground_state": {"method": "r²SCAN", "program": "our DFT code", "energy_above_hull_meV_per_atom": 0, "magnetic_order": "ferromagnetic"}, "notes_on_the_results": {"notes": ["Within 1.5 eV of the Fermi level the density of states, per eV and atom and averaged over about 0.1 eV, is highest (1.21) at +0.95 eV. Within 1.5 eV of the Fermi level it is lowest (0.43) at −0.05 eV."]}, "run_times": {"this_property": ["Our DFT code, r²SCAN single point with density of states, 2 runs (6 atoms, 3,468-point k-mesh for the density of states, spin-polarised): 26 s (486 k-points) and 36 s (1,960 k-points) on 16 vCPUs (AMD EPYC)."]}}